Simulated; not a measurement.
{"material": "amorphous Tb₀.₆Si₀.₄O₁.₇ on GaN", "family": "amorphous insulators on GaN and silicon carbide", "design": {"channel": "GaN", "host": "Tb", "guest": "Si", "share": 0.4, "nitrogen": 0}, "what": "one cell of amorphous Tb₀.₆Si₀.₄O₁.₇", "formula": "Tb24O68Si16", "method": "Quenched from the melt with the learned potential PET-MAD, which also gave the vibrations, and relaxed with its cell in r²SCAN (our DFT code). The gap with vibrations is from one snapshot, so its difference from the gap at rest is noisy. A gap is at Γ. It passes over one filled level for every 20 anions, and up to as many empty ones that are spread over fewer than ten atoms. The optical permittivity is from r²SCAN in VASP.", "check_against_measurements": {"summary": "Barriers for holes were compared with 18 photoemission values from three groups, mostly of simple oxides on GaN. A change of insulator within one group's values was 0.63 eV off, against 1.03 eV for predicting no change, but among the metal oxides alone it was hardly better than predicting no change. Barriers for electrons failed the same check (1.6 eV off, no better than no change), and oxynitrides, the interface's own dipole and the other properties are unchecked.", "properties": {"barrier for holes": {"bar": "missed, with an error in a change of 0.63 eV, where 0.5 was allowed and predicting no change gives 1.03", "least_change_taken_as_resolved": "0.65 eV"}}, "failed": {"barrier for electrons": "an error in a change of 1.63 eV, against a bar of 0.50 and 1.60 for predicting no change"}}, "known_limit": "Against 12 measured cases on GaN and SiC, ten of this method's conduction edges were within about 0.8 eV, as often high as low. MgO's was about 3 eV too low, and that of an oxide of Al and Ti 1.5 eV too high. So a change in the barrier for electrons between insulators was no better than predicting none. Where our DFT code holds a lanthanide's 4f shell in the core, it uses pslibrary's PAW files with an added f projector. That projector was set by agreement with VASP, so a repeat in VASP isn't wholly independent.", "caveats": ["The learned potential treated Tb as Y. DFT has Tb with its 4f shell in the core, so the edges leave out any 4f levels.", "By our own rule, a cell is partly crystallised if its cations' strongest Bragg peak is over half a perfect crystal's. Glassy ones have 0.15 to 0.4 of it, and some lie between.", "The hybrid's gaps of these glasses can miss those of real films by about 2 eV either way. Silica's is 9.9 eV against a measured 8.9 (Afanas'ev and Stesmans, 2000), and MgO's barriers on GaN are 2.3 eV for holes and 0.1 for electrons, against a measured 1.2 and 2.8 (Supardan and colleagues, 2019)."], "quench_ps": 14.1, "partly_crystallised": false, "density_g_cm3": 5.905, "optical_permittivity_zz": 3.189, "gap_ev": {"r2scan": 4.585, "hse06": 5.624, "dielectric_dependent_pbe0": 6.961, "dielectric_dependent_pbe0_with_vibrations": 6.717}, "cations": {"Si": {"anions_around": 4.0, "median_bond_angstrom": 1.631}, "Tb": {"anions_around": 6.75, "median_bond_angstrom": 2.339}}, "largest_force_left_ev_angstrom": 0.043, "structure_from_learned_potential": {"lattice_angstrom": [[11.462, 0.0, 0.0], [0.0, 11.462, 0.0], [0.0, 0.0, 11.462]], "sites_fractional": [["O", 0.9368, 0.3078, 0.2526], ["Si", 0.161, 0.2802, 0.4564], ["O", 0.2058, 0.6241, 0.0262], ["O", 0.0387, 0.7072, 0.7655], ["Tb", 0.0929, 0.3633, 0.8603], ["Si", 0.3076, 0.696, 0.4708], ["O", 0.5727, 0.4964, 0.9026], ["O", 0.8656, 0.8024, 0.6479], ["Si", 0.3454, 0.8635, 0.9026], ["O", 0.6999, 0.6796, 0.1169], ["O", 0.0673, 0.5444, 0.2022], ["Tb", 0.6158, 0.5413, 0.5677], ["Tb", 0.5473, 0.3995, 0.0736], ["O", 0.4222, 0.0741, 0.127], ["O", 0.9391, 0.2535, 0.9986], ["O", 0.9805, 0.8786, 0.3888], ["Tb", 0.9363, 0.4659, 0.3596], ["Tb", 0.1126, 0.5399, 0.6061], ["O", 0.36, 0.2123, 0.7309], ["O", 0.8025, 0.1205, 0.8877], ["O", 0.7539, 0.8804, 0.381], ["O", 0.6566, 0.3408, 0.6236], ["O", 0.8883, 0.9221, 0.1859], ["O", 0.4433, 0.4144, 0.6676], ["O", 0.5903, 0.1148, 0.2798], ["Si", 0.328, 0.3349, 0.6603], ["Tb", 0.8573, 0.713, 0.4681], ["O", 0.2581, 0.7005, 0.6076], ["O", 0.7024, 0.4517, 0.2013], ["O", 0.8194, 0.4983, 0.5116], ["O", 0.8316, 0.623, 0.2976], ["O", 0.2657, 0.9297, 0.9989], ["O", 0.772, 0.0697, 0.6564], ["Tb", 0.3524, 0.1346, 0.9423], ["Tb", 0.7614, 0.2392, 0.242], ["Tb", 0.7458, 0.8325, 0.0182], ["O", 0.0067, 0.9271, 0.7999], ["O", 0.6808, 0.712, 0.5286], ["O", 0.1664, 0.3907, 0.0586], ["O", 0.3042, 0.0404, 0.3531], ["Tb", 0.4305, 0.5189, 0.3101], ["O", 0.2479, 0.8167, 0.8033], ["Si", 0.7156, 0.0635, 0.7867], ["Tb", 0.0861, 0.811, 0.9496], ["O", 0.7329, 0.5353, 0.7375], ["O", 0.6457, 0.9807, 0.0911], ["O", 0.3144, 0.7249, 0.196], ["O", 0.7082, 0.2587, 0.0574], ["Tb", 0.0848, 0.2447, 0.1585], ["Si", 0.341, 0.6593, 0.0733], ["O", 0.0198, 0.9861, 0.0175], ["Tb", 0.307, 0.9238, 0.2029], ["Tb", 0.6992, 0.0641, 0.4805], ["Si", 0.1108, 0.519, 0.0703], ["O", 0.547, 0.6558, 0.7221], ["O", 0.259, 0.5791, 0.4071], ["Tb", 0.6656, 0.8108, 0.6916], ["Tb", 0.1223, 0.6972, 0.2983], ["O", 0.4462, 0.3496, 0.2289], ["Si", 0.7104, 0.5932, 0.2259], ["O", 0.4965, 0.9035, 0.2499], ["O", 0.5972, 0.6228, 0.3122], ["Tb", 0.15, 0.9893, 0.4479], ["Tb", 0.5572, 0.3235, 0.7967], ["O", 0.4605, 0.282, 0.9548], ["O", 0.7635, 0.338, 0.8496], ["O", 0.5727, 0.932, 0.5609], ["Tb", 0.8507, 0.3662, 0.6697], ["Si", 0.8031, 0.2516, 0.9534], ["O", 0.9854, 0.2519, 0.753], ["O", 0.7041, 0.702, 0.8739], ["Si", 0.8691, 0.9434, 0.326], ["O", 0.9155, 0.7558, 0.9727], ["O", 0.1111, 0.1583, 0.5021], ["O", 0.0728, 0.3885, 0.4871], ["Tb", 0.0057, 0.1047, 0.8651], ["Si", 0.2308, 0.8315, 0.662], ["Tb", 0.5724, 0.8009, 0.3938], ["Si", 0.6285, 0.5941, 0.8206], ["Si", 0.6024, 0.2999, 0.4997], ["Si", 0.548, 0.0198, 0.1802], ["O", 0.5339, 0.4085, 0.442], ["O", 0.7033, 0.9313, 0.8335], ["O", 0.2169, 0.4062, 0.714], ["O", 0.2013, 0.2764, 0.319], ["Si", 0.0258, 0.9536, 0.1519], ["O", 0.4227, 0.9607, 0.838], ["O", 0.8453, 0.0794, 0.3487], ["Tb", 0.4488, 0.0525, 0.6563], ["O", 0.3944, 0.7463, 0.9693], ["O", 0.522, 0.1805, 0.511], ["O", 0.5899, 0.1294, 0.7773], ["O", 0.1698, 0.186, 0.9353], ["Si", 0.9908, 0.8267, 0.7051], ["O", 0.292, 0.3025, 0.5217], ["O", 0.4456, 0.6804, 0.4709], ["O", 0.0283, 0.6276, 0.4525], ["O", 0.1055, 0.8357, 0.1612], ["Tb", 0.4007, 0.202, 0.3346], ["O", 0.2992, 0.9395, 0.608], ["O", 0.7162, 0.2569, 0.4279], ["Tb", 0.8895, 0.6087, 0.8542], ["O", 0.9844, 0.4861, 0.7318], ["O", 0.0132, 0.5196, 0.9682], ["O", 0.0903, 0.052, 0.2292], ["O", 0.2478, 0.8076, 0.4047], ["O", 0.0973, 0.8584, 0.6115], ["O", 0.4224, 0.5516, 0.1076]]}, "structure_after_r2scan": {"lattice_angstrom": [[11.327, 0.09, -0.262], [0.09, 11.587, 0.301], [-0.262, 0.301, 11.481]], "sites_fractional": [["O", 0.9374, 0.303, 0.2525], ["Si", 0.1636, 0.2775, 0.4614], ["O", 0.1992, 0.6286, 0.0285], ["O", 0.0377, 0.721, 0.7835], ["Tb", 0.0973, 0.3707, 0.867], ["Si", 0.3052, 0.6908, 0.4734], ["O", 0.5764, 0.4959, 0.9025], ["O", 0.8641, 0.8064, 0.6476], ["Si", 0.3442, 0.8664, 0.9012], ["O", 0.6771, 0.6817, 0.1115], ["O", 0.0621, 0.5447, 0.2017], ["Tb", 0.5997, 0.5432, 0.5692], ["Tb", 0.5531, 0.4033, 0.0756], ["O", 0.4202, 0.0801, 0.1315], ["O", 0.9513, 0.2492, 0.9989], ["O", 0.9823, 0.8633, 0.3857], ["Tb", 0.9137, 0.4651, 0.3478], ["Tb", 0.1247, 0.514, 0.5874], ["O", 0.3677, 0.2161, 0.7321], ["O", 0.8071, 0.1233, 0.8888], ["O", 0.7499, 0.8773, 0.3818], ["O", 0.6577, 0.3339, 0.6207], ["O", 0.8813, 0.9254, 0.1859], ["O", 0.4491, 0.4218, 0.6724], ["O", 0.5973, 0.0962, 0.2813], ["Si", 0.3323, 0.3445, 0.6723], ["Tb", 0.8526, 0.7019, 0.4764], ["O", 0.2584, 0.6961, 0.6084], ["O", 0.7146, 0.4611, 0.2131], ["O", 0.8073, 0.5025, 0.5049], ["O", 0.8263, 0.6407, 0.2941], ["O", 0.2652, 0.9327, 0.9926], ["O", 0.7742, 0.0701, 0.6606], ["Tb", 0.3634, 0.1367, 0.9374], ["Tb", 0.7673, 0.226, 0.2447], ["Tb", 0.7433, 0.8311, 0.0174], ["O", 0.0088, 0.9381, 0.7906], ["O", 0.6748, 0.7127, 0.5353], ["O", 0.1721, 0.3954, 0.0701], ["O", 0.3059, 0.0289, 0.3444], ["Tb", 0.4234, 0.5184, 0.3058], ["O", 0.25, 0.8162, 0.8016], ["Si", 0.7197, 0.0632, 0.7893], ["Tb", 0.083, 0.8166, 0.9516], ["O", 0.7255, 0.5373, 0.7361], ["O", 0.6422, 0.987, 0.0812], ["O", 0.3176, 0.7139, 0.2001], ["O", 0.7204, 0.2622, 0.057], ["Tb", 0.0865, 0.2467, 0.1644], ["Si", 0.3385, 0.659, 0.0751], ["O", 0.0095, 0.9879, 0.0141], ["Tb", 0.3042, 0.9149, 0.1986], ["Tb", 0.7011, 0.061, 0.4819], ["Si", 0.1088, 0.5206, 0.0743], ["O", 0.5381, 0.6637, 0.7224], ["O", 0.2514, 0.577, 0.4149], ["Tb", 0.6644, 0.8127, 0.6926], ["Tb", 0.1065, 0.6958, 0.3008], ["O", 0.4567, 0.348, 0.2298], ["Si", 0.7016, 0.6024, 0.2279], ["O", 0.4985, 0.894, 0.2344], ["O", 0.5907, 0.6248, 0.3144], ["Tb", 0.151, 0.9858, 0.4391], ["Tb", 0.5711, 0.3236, 0.8012], ["O", 0.4729, 0.2818, 0.9577], ["O", 0.7733, 0.3412, 0.8484], ["O", 0.5689, 0.9361, 0.5579], ["Tb", 0.8513, 0.3788, 0.6671], ["Si", 0.8125, 0.2502, 0.9543], ["O", 0.9922, 0.2652, 0.7503], ["O", 0.705, 0.6994, 0.8723], ["Si", 0.8669, 0.9345, 0.3276], ["O", 0.9149, 0.7521, 0.982], ["O", 0.1388, 0.1499, 0.5135], ["O", 0.056, 0.3718, 0.4775], ["Tb", 0.016, 0.1107, 0.8589], ["Si", 0.2331, 0.825, 0.6596], ["Tb", 0.5634, 0.8027, 0.3979], ["Si", 0.6254, 0.5963, 0.8196], ["Si", 0.6014, 0.3005, 0.4954], ["Si", 0.5499, 0.0144, 0.1751], ["O", 0.5284, 0.4127, 0.4427], ["O", 0.709, 0.9302, 0.8359], ["O", 0.2296, 0.4116, 0.7374], ["O", 0.2102, 0.2726, 0.3283], ["Si", 0.0184, 0.9564, 0.15], ["O", 0.4238, 0.9612, 0.8365], ["O", 0.8528, 0.0693, 0.3555], ["Tb", 0.4452, 0.0554, 0.6527], ["O", 0.3933, 0.7496, 0.9762], ["O", 0.5187, 0.1825, 0.5014], ["O", 0.5911, 0.1281, 0.7767], ["O", 0.1798, 0.1917, 0.9327], ["Si", 0.9916, 0.8344, 0.7055], ["O", 0.2756, 0.3357, 0.5379], ["O", 0.4445, 0.6711, 0.4738], ["O", 0.0199, 0.6119, 0.448], ["O", 0.1048, 0.8415, 0.163], ["Tb", 0.4085, 0.1872, 0.3152], ["O", 0.3025, 0.9305, 0.6017], ["O", 0.7124, 0.2566, 0.4226], ["Tb", 0.8923, 0.6154, 0.8493], ["O", 0.9902, 0.5006, 0.7209], ["O", 0.0082, 0.5149, 0.9704], ["O", 0.0816, 0.0518, 0.2284], ["O", 0.2471, 0.8028, 0.399], ["O", 0.0957, 0.8548, 0.6094], ["O", 0.4199, 0.5472, 0.1047]]}, "run_times": ["r²SCAN and HSE06 on the channel's crystal in our DFT code (4 atoms): 11 s on 16 vCPUs (Intel Xeon).", "melt, quench and vibrations of the glass with PET-MAD, 6 runs (108 atoms): 1,714 to 2,424 s each on 4 vCPUs (AMD EPYC).", "r²SCAN relaxation of the glass in our DFT code, 6 runs (108 atoms): 284 to 584 s each on 16 vCPUs (Intel Xeon).", "levels of the glass in our DFT code, once with HSE06 and twice with dielectric-dependent PBE0, 6 runs (108 atoms): 328 to 396 s each on 16 vCPUs (Intel Xeon).", "melt and quench of the insulator on the channel with PET-MAD, 10 runs (285 atoms): 568 to 1,985 s each on 16 vCPUs (AMD EPYC, Intel Xeon).", "r²SCAN relaxation of the stack in our DFT code, 10 runs (375 atoms): 320 to 768 s each on 16 vCPUs (AMD EPYC, Intel Xeon)."]}